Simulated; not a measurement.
{"material": "amorphous Si₉₁Ti₉ oxide", "family": "silicate glasses and oxynitrides", "design": {"base": "Si", "second": "Ti", "second_percent": 9, "third": null, "third_percent": 0, "fourth": null, "fourth_percent": 0, "nitrogen": 0}, "nominal_atomic_percent": {"O": 66.67, "Si": 30.33, "Ti": 3.0}, "method": "One cell of this glass, which learned potentials quenched from the melt and DFT then relaxed. One cell's values scatter about the glass's. Springs kept the hot anions from pairing. So fast a quench leaves more disorder than a real glass has, and the composition may really crystallise or unmix. VASP then calculated the cells in r²SCAN+rVV10 at one k-point, without spin. A cell counts as relaxed if no force is over 0.15 eV/Å. A learned potential proposes how the ions follow a strain or a field, and directions in which it slides are pinned. That can leave one cell's modulus a fifth too high. The moduli are Voigt's averages, an upper bound. Neighbours are counted within 1.32 times the cation's usual distance to its three nearest anions, and their means are over the cations. The mean bond length averages each kind of bond's median. The formation energy is from the elements' crystals and molecules, whose runs had their own cutoff and k-meshes, with no correction. The electrons' responses are plain r²SCAN's. The spectrum is of independent electrons on a finer mesh, with the empty bands raised by HSE06's shift. Tauc's line is fitted where α is 30,000 to 100,000 per cm, and no gap is given where it ends well below the cells' lowest transitions. The index is at 633 nm, from ε∞ in a finite field, with that spectrum's dispersion.", "check_against_measurements": {"summary": "Against measurements on dense films and bulk glasses of oxides and oxynitrides, this method's mean error, and its root-mean-square error in a change, were: density 1% low and 5% (45 cases); Young's modulus 18% low and 21% (29 cases); index 1% high and 3% (34 cases); dielectric constant κ 3% low and 37% (76 cases); Tauc gap 13% low and 23% (31 cases, and 1 with no value). Over amorphous materials of all sorts, they were 1% high and 2% for 50 bond lengths, and 1% high and 13% for 53 coordination numbers. No formation energy or thermal conductivity was compared.", "properties": {"density": {"bar": "met", "least_change_taken_as_resolved": "12%"}, "Young's modulus": {"bar": "missed, with an error in a change of 21% (23% among films), against a bar of 11% and 64% for predicting no change", "least_change_taken_as_resolved": "26%"}, "refractive index": {"bar": "missed, with an error in a change of 4.1% among films, against a bar of 3.5% and 19% for predicting no change", "least_change_taken_as_resolved": "7%"}, "dielectric constant κ": {"bar": "missed, with an error in a change of 37% (45% among films), against a bar of 15% and 90% for predicting no change", "least_change_taken_as_resolved": "57%"}, "Tauc gap": {"bar": "missed, with an error in a change of 23%, against a bar of 9% and 39% for predicting no change", "least_change_taken_as_resolved": "26%"}, "mean bond length": {"bar": "missed, with an error in a change of 2.7% among films, against a bar of 2% and 22% for predicting no change", "least_change_taken_as_resolved": "4%"}, "mean coordination number": {"bar": "missed, with an error in a change of 13% (15% among films), against a bar of 10% and 69% for predicting no change", "least_change_taken_as_resolved": "17%"}}}, "atoms_in_the_cell": {"O": 66, "Si": 30, "Ti": 3}, "density_g_per_cm3": 2.217, "youngs_modulus_gpa": 62.957, "mean_coordination": 4.0, "mean_bond_length_angstrom": 1.64, "formation_energy_ev_per_atom": -2.997, "bulk_modulus_gpa": 38.608, "shear_modulus_gpa": 25.629, "failures": [], "structure_from_the_learned_potential": {"cubic_cell_side_angstrom": 11.532, "positions_angstrom": {"O": [[11.134, 4.343, 6.02], [6.638, 2.251, 5.589], [5.668, 10.823, 0.228], [0.377, 9.075, 7.203], [8.72, 0.663, 4.408], [7.743, 6.718, 1.615], [3.938, 0.587, 5.965], [3.128, 10.256, 11.06], [6.673, 4.331, 2.054], [2.418, 7.647, 8.106], [9.637, 1.059, 10.804], [7.671, 2.328, 0.564], [0.454, 1.149, 8.889], [9.586, 5.761, 9.325], [1.496, 0.014, 6.777], [5.583, 2.568, 8.002], [5.835, 8.307, 11.167], [11.117, 1.881, 6.61], [5.531, 9.105, 2.187], [2.07, 5.046, 5.272], [9.495, 8.849, 6.047], [7.009, 8.593, 6.654], [6.459, 4.65, 6.444], [11.109, 5.878, 4.065], [0.464, 6.659, 6.525], [6.226, 11.454, 4.757], [1.888, 1.621, 4.776], [2.195, 2.274, 2.316], [10.142, 7.85, 1.8], [9.054, 7.635, 11.012], [9.173, 3.614, 2.4], [7.843, 9.293, 1.048], [6.126, 0.105, 7.448], [3.335, 5.239, 7.674], [11.049, 3.728, 8.589], [8.926, 8.118, 8.425], [5.582, 7.859, 4.557], [7.026, 1.966, 3.024], [4.812, 7.251, 7.018], [4.182, 3.485, 5.95], [1.748, 3.298, 7.186], [4.771, 9.743, 6.18], [11.087, 10.566, 5.073], [0.969, 8.92, 0.95], [4.728, 0.483, 9.615], [0.723, 8.612, 3.465], [5.193, 6.507, 2.419], [8.821, 3.402, 10.057], [7.23, 1.3, 9.651], [10.43, 11.055, 7.489], [5.827, 5.714, 0.028], [8.666, 4.302, 4.914], [3.72, 1.175, 0.371], [7.074, 6.665, 9.491], [8.447, 6.419, 6.427], [0.217, 3.437, 3.674], [11.439, 1.055, 3.115], [0.491, 10.731, 10.783], [2.284, 8.227, 5.557], [10.466, 10.243, 2.367], [1.826, 11.326, 1.464], [1.101, 1.84, 11.527], [2.391, 10.558, 4.421], [3.322, 8.318, 3.207], [8.689, 4.017, 7.534], [4.423, 6.738, 9.569]], "Si": [[7.675, 3.058, 2.013], [0.125, 0.589, 7.426], [6.232, 9.404, 0.769], [8.454, 7.956, 6.887], [1.077, 2.112, 3.48], [10.694, 9.825, 6.464], [3.758, 6.724, 8.105], [5.922, 1.128, 8.702], [2.166, 8.973, 4.128], [5.768, 6.866, 10.433], [2.245, 1.318, 1.031], [8.709, 7.895, 1.03], [6.374, 5.816, 1.55], [1.651, 10.228, 0.27], [8.314, 1.986, 10.654], [7.183, 1.215, 4.446], [1.412, 7.912, 6.874], [9.533, 4.222, 8.887], [4.316, 11.428, 11.072], [5.307, 11.261, 6.093], [0.505, 5.549, 5.363], [11.354, 8.895, 2.136], [5.696, 3.213, 6.5], [8.063, 4.855, 6.304], [2.863, 4.254, 6.484], [5.53, 8.331, 6.092], [8.653, 7.039, 9.592], [4.891, 7.942, 3.102], [2.428, 0.271, 5.475], [0.131, 3.303, 7.151]], "Ti": [[11.44, 0.877, 10.559], [10.141, 4.284, 3.827], [10.264, 11.42, 3.731]]}}, "structure_relaxed_by_dft": {"cubic_cell_side_angstrom": 11.521, "positions_angstrom": {"O": [[11.121, 4.355, 6.01], [6.639, 2.247, 5.588], [5.67, 10.819, 0.226], [0.379, 9.085, 7.186], [8.719, 0.659, 4.426], [7.729, 6.718, 1.628], [3.933, 0.593, 5.975], [3.134, 10.241, 11.049], [6.671, 4.328, 2.077], [2.42, 7.645, 8.1], [9.604, 1.017, 10.834], [7.646, 2.337, 0.559], [0.424, 1.154, 8.893], [9.573, 5.755, 9.318], [1.484, 0.023, 6.783], [5.57, 2.566, 7.988], [5.84, 8.292, 11.171], [11.095, 1.887, 6.601], [5.535, 9.103, 2.191], [2.067, 5.055, 5.259], [9.496, 8.835, 6.016], [7.01, 8.595, 6.641], [6.454, 4.651, 6.44], [11.096, 5.888, 4.05], [0.461, 6.659, 6.522], [6.214, 11.438, 4.752], [1.878, 1.631, 4.784], [2.191, 2.268, 2.322], [10.132, 7.828, 1.818], [9.041, 7.633, 11.009], [9.172, 3.595, 2.387], [7.847, 9.297, 1.057], [6.127, 0.101, 7.441], [3.339, 5.232, 7.659], [11.051, 3.738, 8.575], [8.934, 8.119, 8.41], [5.577, 7.848, 4.555], [7.029, 1.949, 3.023], [4.814, 7.242, 7.016], [4.179, 3.482, 5.926], [1.748, 3.295, 7.156], [4.759, 9.731, 6.181], [11.082, 10.564, 5.043], [0.977, 8.89, 0.95], [4.719, 0.485, 9.6], [0.724, 8.607, 3.47], [5.177, 6.505, 2.41], [8.844, 3.371, 10.044], [7.221, 1.3, 9.641], [10.401, 11.048, 7.466], [5.842, 5.695, 0.024], [8.655, 4.305, 4.896], [3.708, 1.17, 0.37], [7.071, 6.673, 9.469], [8.445, 6.414, 6.417], [0.205, 3.436, 3.683], [11.431, 1.049, 3.102], [0.495, 10.704, 10.772], [2.287, 8.218, 5.553], [10.469, 10.234, 2.333], [1.83, 11.297, 1.473], [1.071, 1.814, 0.017], [2.385, 10.56, 4.427], [3.321, 8.33, 3.202], [8.688, 4.006, 7.521], [4.42, 6.73, 9.566]], "Si": [[7.664, 3.05, 2.014], [0.108, 0.596, 7.425], [6.236, 9.401, 0.773], [8.455, 7.954, 6.872], [1.069, 2.113, 3.484], [10.684, 9.825, 6.436], [3.758, 6.717, 8.101], [5.916, 1.128, 8.692], [2.166, 8.974, 4.131], [5.772, 6.854, 10.424], [2.235, 1.307, 1.039], [8.702, 7.89, 1.04], [6.365, 5.807, 1.556], [1.656, 10.202, 0.272], [8.305, 1.972, 10.651], [7.18, 1.205, 4.449], [1.412, 7.914, 6.872], [9.531, 4.216, 8.878], [4.315, 11.419, 11.059], [5.297, 11.247, 6.092], [0.502, 5.559, 5.351], [11.35, 8.873, 2.135], [5.688, 3.213, 6.487], [8.061, 4.851, 6.297], [2.865, 4.254, 6.463], [5.528, 8.323, 6.089], [8.653, 7.043, 9.581], [4.886, 7.94, 3.1], [2.421, 0.282, 5.484], [0.13, 3.309, 7.135]], "Ti": [[11.409, 0.855, 10.564], [10.123, 4.298, 3.807], [10.246, 11.403, 3.7]]}}, "run_times": ["melt and quench on the learned potential PET-MAD-S 1.6, 6 runs (99 atoms): 2,893 to 7,884 s each on 4 vCPUs (AMD EPYC, Intel Xeon).", "r²SCAN+rVV10 relaxation in VASP, 6 runs (99 atoms): 250 to 621 s each on 16 vCPUs (Intel Xeon).", "r²SCAN response to a field in VASP, 4 runs (99 atoms): 896 to 1,639 s each on 16 vCPUs (AMD EPYC, Intel Xeon).", "r²SCAN response to a field in VASP (again, by damped steps, as the Born charges had missed their sum rule), 2 runs (99 atoms): 1,004 to 1,491 s each on 16 vCPUs (Intel Xeon).", "r²SCAN+rVV10 force constants in VASP, 4 runs (99 atoms): 470 to 742 s each on 16 vCPUs (AMD EPYC, Intel Xeon).", "r²SCAN+rVV10 elastic constants in VASP, 6 runs (99 atoms): 766 to 1,420 s each on 16 vCPUs (AMD EPYC, Intel Xeon).", "HSE06 levels in VASP, 4 runs (99 atoms): 153 to 294 s each on 16 vCPUs (AMD EPYC, Intel Xeon).", "r²SCAN optical spectrum in VASP, 4 runs (99 atoms): 560 to 833 s each on 16 vCPUs (AMD EPYC, Intel Xeon)."]}